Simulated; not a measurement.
{"formula": "K3Ag2NpCl9", "space_group": "P-3m1", "property": "relaxed structure and formation energy", "method": {"name": "r²SCAN+U (U = 1 eV on Np)", "program": "dft", "known_error": "On 18 oxides and halides of Np and Pu in our tests, each left out of the fit of its elements' energies, it missed measured formation enthalpies by 0.04 eV per atom on average, but, partly against estimated enthalpies, it put some halides 0.05 to 0.27 too low."}, "notes": ["A learned potential took the relaxation's first steps, and DFT finished it. No distortion of lower symmetry was looked for, except any that an order of spins or orbitals brings, so the crystal may be unstable against one.", "The values with spin–orbit coupling rest on a further run, with no atom moved and the spins started along c. All the others leave it out.", "The hull is built from a list of measured and predicted phases of these elements, in the same method. Most of those were relaxed by a learned potential and then loosely by DFT, which in a few left the potential's cell as it was.", "The energies of the metals with a U, and of O₂, F₂ and Cl₂, each have a shift that is fitted to measured formation enthalpies.", "In our tests on halides, partly against estimated enthalpies, the method favoured trivalent Np too much, by up to 0.25 eV per atom, which bears on the energy above the hull.", "A label such as K1 counts that element's sites, in the structure's order.", "The formation energy is relative to bcc K, fcc Ag, Np's fitted energy and Cl₂'s fitted energy.", "Our list of phases has no other structure of this formula, so none was compared.", "The moments on neptunium are the spins alone, without the orbital moment, which opposes the spin and is usually as large or larger. The real moments on neptunium, and their order, may be quite different, or they may vanish.", "Neptunium has no stable isotope, so this crystal is radioactive.", "Its gap is called direct or indirect in the zone of the magnetic cell, which is twice as large as the crystal's primitive cell and folds its bands.", "The formation energy isn't corrected for spin–orbit coupling.", "In our tests on NpO₂ and PuO₂, the gap in r²SCAN+U was 0.9 to 1.4 eV too narrow (against the measured gaps in McCleskey et al., J. Appl. Phys. 113, 013515, 2013).", "r²SCAN+U can choose the wrong magnetic order, or give one to a crystal that really has none."], "caution": "Some of these results are doubtful; see the notes after them.", "structure": {"cell": {"a": 7.458, "c": 9.444}, "sites": [["K", "1a", 0, 0, 0], ["K", "2d", "1/3", "2/3", 0.2417], ["Ag", "2d", "1/3", "2/3", 0.8413], ["Np", "1b", 0, 0, 0.5], ["Cl", "3e", 0.5, 0, 0], ["Cl", "6i", 0.163, 0.837, 0.6644]], "relaxed_in": "r²SCAN+U (U = 1 eV on Np)", "before_relaxation": {"source": "a calculated one from the Alexandria database", "space_group": "P-3m1", "cell": {"a": 7.543, "c": 9.503}, "sites": [["K", "1a", 0, 0, 0], ["K", "2d", "1/3", "2/3", 0.2405], ["Ag", "2d", "1/3", "2/3", 0.8407], ["Np", "1b", 0, 0, 0.5], ["Cl", "3e", 0.5, 0, 0], ["Cl", "6i", 0.1614, 0.8386, 0.6631]]}}, "values": {"formation_energy_eV_per_atom": -1.742, "energy_above_hull_meV_per_atom": 54, "band_gap_eV": 0.9, "gap_is_direct": false, "least_direct_gap_eV": 0.91, "density_g_per_cm3": 3.25, "volume_Å3_per_atom": 30.33, "magnetic_order": "antiferromagnetic", "kind_of_order_is_decided_in_this_method": true, "net_moment_μB_per_formula_unit": 0.0, "band_gap_with_spin_orbit_eV": 0.84, "dimensions_of_bonding": 3, "is_polar": false, "nearest_neighbours_Å": {"Ag–Cl": 2.62, "Np–Cl": 2.62, "K–Cl": 3.14}, "neighbours": {"K1": "12 Cl (6 at 3.73 and 6 at 3.81 Å) [KCl₁₂ cuboctahedron]", "K2": "9 Cl (3 at 3.14 and 6 at 3.83 Å) and 1 Ag at 3.78 Å [3 more Cl at 4.56 Å]", "Ag": "6 Cl (3 at 2.62 and 3 at 2.76 Å) [AgCl₆ octahedron]", "Np": "6 Cl at 2.62 Å [NpCl₆ octahedron]", "Cl1": "2 Ag at 2.62 Å (180° apart) and 4 K (2 at 3.14 and 2 at 3.73 Å)", "Cl2": "1 Np at 2.62 Å, 1 Ag at 2.76 Å and 3 K (1 at 3.81 and 2 at 3.83 Å)"}, "lowest_mixture_of_other_formulas": [{"formula": "K2NpCl6", "space_group": "P2_1/c", "share_of_atoms": 0.6, "formation_energy_eV_per_atom": -2.22, "structure_is_from": "Alexandria"}, {"formula": "AgCl", "space_group": "Fm-3m", "share_of_atoms": 0.267, "formation_energy_eV_per_atom": -0.63, "structure_is_from": "the Materials Project"}, {"formula": "KCl", "space_group": "Fm-3m", "share_of_atoms": 0.133, "formation_energy_eV_per_atom": -2.226, "structure_is_from": "the Materials Project"}], "energy_above_that_mixture_meV_per_atom": 54}, "notes_on_the_results": {"notes": ["Through its 6 Cl, Ag shares corners with 3 Ag (Ag–Cl–Ag 180°) and 3 Np. Through its 6 Cl, Np shares corners with 6 Ag. That count leaves out K.", "The spins lie 7.5 Å or more apart and hardly couple, so they would be paramagnetic at all but the lowest temperatures.", "Occupations of the f shells' natural orbitals, out of 1 for each spin, with U = 1 eV on Np: Np, majority 1.00 × 3, 0.17 × 2, 0.16, 0.00 and minority 0.10 × 2, 0.09, 0.03 × 3, 0.00. These 5f orbitals are found without spin–orbit coupling, which would mix them, so the real states are combinations of them.", "The electrons with a U may settle in several states, and this is the lowest that a search found in this cell."]}, "run_times": {"relaxation_and_ground_state": ["The learned potential PET-OMat, first guess at the structure, which DFT may not use (15 atoms): 12 s on 4 vCPUs (Intel Xeon).", "r²SCAN+U single point, 5 runs (15 atoms): from 25 s (36 k-points, light settings) to 70 s (18 k-points, spin-polarised) on 4 vCPUs, summing to 3.5 min.", "r²SCAN+U single point, 6 runs (spin-polarised): from 27 s to 1.7 min (both of those: 30 atoms, 24 k-points, light settings) on 16 vCPUs (Intel Xeon), summing to 4.2 min.", "r²SCAN+U search for the lowest filling of the orbitals, 2 runs (spin-polarised, light settings): 1.7 min (30 atoms, 4 k-points) and 2.3 min (15 atoms, 9 k-points) on 4 vCPUs (Intel Xeon).", "r²SCAN+U relaxation, 4 runs (spin-polarised): from 49 s (15 atoms, 100 k-points, 2 steps) to 2.8 min (30 atoms, 72 k-points, 2 steps) on 16 vCPUs (Intel Xeon), summing to 6.8 min.", "r²SCAN+U single point with band energies, 3 runs (30 atoms, spin-polarised): from 66 s (16 k-points, bands at 9 k-points) to 4.2 min (72 k-points, bands at 47 k-points) on 16 vCPUs (Intel Xeon), summing to 7.5 min.", "r²SCAN+U+SOC single point with band energies (30 atoms, 16 k-points, bands at 9 k-points): 9.6 min on 16 vCPUs (Intel Xeon).", "Together these used 8.0 vCPU-hours."]}}